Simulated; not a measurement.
{"formula": "AgZr2(PO4)3", "space_group": "R-3c", "property": "point defect", "of": {"defect": "O vacancy", "site": ["O", "36f", 0.0156, 0.1992, 0.1951]}, "method": {"name": "r²SCAN supercell at one k-point, searched from several starting structures in PBEsol, corrected for its size, and set against HSE06's band edges", "program": "VASP 6.6.1, with our DFT code for the band edges and the permittivity, and pydefect 0.10.1 for the correction", "known_error": "Seven anion vacancies' levels were 0.6 eV from measured ones on average; formation energies were 0.5 eV off for Schottky and Frenkel pairs, nearly all in halides, and a like calculation of neutral oxygen vacancies was 0.8 eV off."}, "notes": ["The remaining notes are on the crystal's structure and ground state.", "r²SCAN puts Cu's and Ag's filled d levels too high, so such a compound's gap is typically 0.8 to 1.5 eV too narrow, and can close."], "caution": "Some of these results are doubtful; see the notes after them.", "values": {"host_band_gap_eV": 5.81, "stable_charges": [2, 0, -1], "further_charges_may_be_stable": true, "transition_levels": [{"charges": "+2/0", "above_valence_band_eV": 2.37, "below_conduction_band_eV": 3.44}, {"charges": "0/-1", "above_valence_band_eV": 4.61, "below_conduction_band_eV": 1.21}], "formation_energy_with_fermi_level_at_valence_band_top_eV": {"+2": -1.53, "+1": 1.65, "0": 3.2, "-1": 7.81}, "formation_energy_with_fermi_level_in_mid_gap_eV": 3.2, "growth_for_these_energies": {"favours_the_defect": "most", "chemical_potentials_from_elements_at_0_K_eV": {"O": -1.67}, "in_equilibrium_with": ["elemental Ag", "solid ZrP₂O₇ (structure by analogy)", "solid Zr₂O(PO₄)₂ from the Materials Project"]}, "opposite_growth": {"chemical_potentials_from_elements_at_0_K_eV": {"O": -1.1}, "in_equilibrium_with": ["O₂ gas at 1000 K and 1 bar"], "adds_to_formation_energy_eV": 0.57}, "unpaired_electrons": {"+2": 0, "0": 0, "-1": 1}, "capture_of_a_carrier": {"charge_before": -1, "captures": "hole", "zero_phonon_line_eV": 4.61, "relaxation_energy_eV": 1.42, "mean_phonon_energy_meV": 67, "huang_rhys_factor": null, "classical_barrier_to_nonradiative_capture_eV": 1.79, "emission_peak_if_radiative_eV": 3.18, "emission_width_at_300_K_eV": 0.78}}, "structure": {"cell": {"a": 8.877, "c": 22.802}, "sites": [["Ag", "6b", 0, 0, 0], ["Zr", "12c", 0, 0, 0.1449], ["P", "18e", 0.2896, 0, 0.25], ["O", "36f", 0.0156, 0.1992, 0.1951], ["O", "36f", 0.0248, 0.1957, 0.9127]], "relaxed_in": "r²SCAN", "starting_structure": "a calculated one from the Materials Cloud three-dimensional crystals database, as copied in the data set Massive Atomic Diversity"}, "ground_state": {"method": "r²SCAN", "program": "our DFT code", "energy_above_hull_meV_per_atom": 0, "magnetic_order": "none"}, "notes_on_the_results": {"notes": ["Charges from +2 to −4 were calculated, in a supercell of 108 atoms whose images lie 9.2 Å apart. There, at one mean-value k-point, away from Γ, VASP relaxed 17 defect structures with PBEsol, and then, with r²SCAN, the best at each charge that the defect held. A relaxation stops, often at its first step in the second functional, once it is predicted to gain under 4 meV more in the first or 8 meV in the second, and that gain is counted. One that runs out of steps may have up to 50 meV left. The size correction (after Kumagai and Oba) uses a static permittivity taken as 10.0 to 14.7 by axis. In our DFT code's perturbation theory with r²SCAN a polar vibration is too near zero in frequency to fix the permittivity, and that vibration is taken as real and very soft. Of two sites it is on the one that is lowest at a charge of +2, by 1.14 eV in PBEsol. Its other charges were started only there, and on another site its levels may differ.", "Aligned by the mean electrostatic potential, HSE06's valence-band top lies 0.95 eV below r²SCAN's, and its conduction-band bottom 0.50 eV above r²SCAN's, whose gap is 4.37 eV with the supercell's settings. Unless it is said below, a deep level stays put while those edges move, so its depth changes by that edge's shift.", "The level (+2/0) takes more than one electron at once (negative U), and there the charge +1 lies 0.82 eV higher.", "At a charge of +2, one P atom nearby moves 1.3 Å away from the site, and then has 4 O at 1.50 to 1.68 Å. At a charge of 0, one Ag atom nearby moves 2.3 Å towards the site, and then has 2 O at 2.32 to 2.67 Å and 1 P at 2.38 Å. At a charge of −1, with one unpaired electron and 56% of the atoms' spin on one Zr, one Ag atom nearby moves 2.3 Å towards the site, and then has 3 O at 2.40 to 2.67 Å and 1 P at 2.53 Å. At a charge of −3, with one unpaired electron and 70% of the atoms' spin on one Ag and one Zr, one Ag atom nearby moves 2.2 Å towards the site, and then has 6 O at 2.48 to 2.98 Å, 2 P at 2.55 to 3.02 Å and 1 Zr at 2.84 Å. At a charge of −4, one Ag atom nearby moves 2.2 Å towards the site, and then has 6 O at 2.50 to 3.00 Å, 2 P at 2.56 to 3.04 Å and 1 Zr at 2.83 Å.", "At a charge of −1 the defect can capture a hole from the valence-band top, which frees 4.61 eV. The atoms then move, by 8.7 amu^½ Å in mass-weighted distance, and give 1.42 eV to phonons, so the emission peaks at 3.18 eV. Of that relaxation, 0.39 eV is the correction for the cell's size, mostly for the ions' polarisation beyond it. The motion and its forces are only those within the cell. By the forces that set off that motion, the phonons' mean energy is 67 meV, and so the Huang–Rhys factor is 21. That makes the band 0.73 eV wide at half its height in the cold, and 0.78 eV at 300 K. The two states' parabolas cross 1.8 eV up, which is the classical barrier to capture without light. Any error in HSE06's gap passes into these energies. Stiff modes rule the phonons' mean energy, and far softer ones the atoms' motion, so that Huang–Rhys factor can't be trusted. In our tests in GaN, this method's emission peaks were 0.15 to 0.9 eV too low.", "At a charge of −3 or −4 the defect has more electrons than its kind usually holds. The extra electrons may be trapped on the host's atoms beside it, and no run shows whether they would be lower if trapped far away.", "A charge more negative than −2 would be unusual for this defect, and isn't counted. Whether a charge more negative than −1 is stable isn't known, since that turns on an energy that this method can't give.", "These numbers aren't settled, and are only for information. With the Fermi level at the valence-band top, the formation energy came out at 13.21 eV at a charge of −2, 18.33 eV at −3 and 23.80 eV at −4. Counted from the valence-band top, the runs put the level (−1/−3) at 5.26 eV and the level (−3/−4) at 5.47 eV.", "O₂ is taken as no richer than at 1000 K and 1 bar, and all else is at 0 K. With the Fermi level less than 0.77 eV above the valence-band top its energy is below zero, so it would form until it had pushed the Fermi level back.", "Only the nearest neighbours are listed, so longer bonds may be left out. HSE06 often makes so wide a gap too narrow, by a few tenths of an eV or, in the widest, by over 2 eV, so levels may lie further from one edge or both than is given, and one just inside the true gap may be missed. The edges' error also passes into the formation energies of charged states, and of those with a shallow or localised carrier."]}, "run_times": {"this_property": ["Our DFT code, r²SCAN single point (36 atoms, 25 k-points): 16 s on 4 vCPUs (Intel Xeon).", "Our DFT code, HSE06 single point (36 atoms, 16 k-points): 55 s on 16 vCPUs (AMD EPYC).", "Our DFT code, r²SCAN single point with band energies (36 atoms, 50 k-points, bands at 4 k-points): 8 s on 16 vCPUs (AMD EPYC).", "Our DFT code, r²SCAN DFPT Γ-point phonons, permittivity and Born charges with their ground state (36 atoms, 25 k-points, further k-points of its own for the field's response): 99 s on 16 vCPUs (AMD EPYC).", "pydefect, finite-size charge corrections, 23 runs: 2 to 4 s each on 4 vCPUs (AMD EPYC), summing to 56 s.", "Its runs, timed or not, include those on the perfect crystal, and any on an element, but not those behind its hull of competing phases."]}}